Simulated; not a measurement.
{"material": "amorphous Hf₄₈Al₄₀Zr₁₂ oxide", "family": "amorphous high-κ oxides", "design": {"base": "Hf", "second": "Al", "second_percent": 40, "third": "Zr", "third_percent": 12, "fourth": null, "fourth_percent": 0, "nitrogen": 0}, "nominal_atomic_percent": {"Al": 14.29, "Hf": 17.14, "O": 64.29, "Zr": 4.29}, "method": "The learned potential PET-MAD-S 1.6 cooled 6 melts of about 98 atoms (starting temperature 3700 to 4300 K) at 81 to 95 K/ps, with its pressure corrected to DFT's, to 45% of their starting temperature, and then to 300 K in a few ps. r²SCAN+rVV10 then relaxed each glass's atoms and volume at 0 K. Springs kept the hot anions from pairing. So fast a quench leaves more disorder than a real glass has, and the composition may really crystallise or unmix. VASP then calculated the cells in r²SCAN+rVV10 at one k-point, without spin. A cell counts as relaxed if no force is over 0.15 eV/Å. A learned potential proposes how the ions follow a strain or a field, and directions in which it slides are pinned. That can leave one cell's modulus a fifth too high. The moduli are Voigt's averages, an upper bound. Neighbours are counted within 1.32 times the cation's usual distance to its three nearest anions, and their means are over the cations. The mean bond length averages each kind of bond's median. The formation energy is from the elements' crystals and molecules, whose runs had their own cutoff and k-meshes, with no correction. The electrons' responses are plain r²SCAN's. The spectrum is of independent electrons on a finer mesh, with the empty bands raised by HSE06's shift. Tauc's line is fitted where α is 30,000 to 200,000 per cm, and no gap is given where it ends well below the cells' lowest transitions. The index is at 633 nm, from ε∞ in a finite field, with that spectrum's dispersion.", "check_against_measurements": {"summary": "Against measurements on dense films and bulk glasses of oxides and oxynitrides, this method's mean error, and its root-mean-square error in a change, were: density 1% low and 5% (45 cases); Young's modulus 18% low and 21% (29 cases); index 1% high and 3% (34 cases); dielectric constant κ 3% low and 37% (76 cases); Tauc gap 13% low and 23% (31 cases, and 1 with no value). Over amorphous materials of all sorts, they were 1% high and 2% for 50 bond lengths, and 1% high and 13% for 53 coordination numbers. No formation energy or thermal conductivity was compared.", "properties": {"density": {"bar": "met", "least_change_taken_as_resolved": "12%"}, "Young's modulus": {"bar": "missed, with an error in a change of 21% (23% among films), against a bar of 11% and 64% for predicting no change", "least_change_taken_as_resolved": "26%"}, "refractive index": {"bar": "missed, with an error in a change of 4.1% among films, against a bar of 3.5% and 19% for predicting no change", "least_change_taken_as_resolved": "7%"}, "dielectric constant κ": {"bar": "missed, with an error in a change of 37% (45% among films), against a bar of 15% and 90% for predicting no change", "least_change_taken_as_resolved": "57%"}, "Tauc gap": {"bar": "missed, with an error in a change of 23%, against a bar of 9% and 39% for predicting no change", "least_change_taken_as_resolved": "26%"}, "mean bond length": {"bar": "missed, with an error in a change of 2.7% among films, against a bar of 2% and 22% for predicting no change", "least_change_taken_as_resolved": "4%"}, "mean coordination number": {"bar": "missed, with an error in a change of 13% (15% among films), against a bar of 10% and 69% for predicting no change", "least_change_taken_as_resolved": "17%"}}}, "density_g_per_cm3": {"mean": 7.001, "standard_error": 0.077, "cells": 6}, "youngs_modulus_gpa": {"mean": 160.476, "standard_error": 5.895, "cells": 6}, "refractive_index": {"mean": 1.977, "standard_error": 0.017, "cells": 4}, "static_dielectric_constant": {"mean": 15.969, "standard_error": 0.614, "cells": 4}, "tauc_gap_ev": {"mean": 5.612, "standard_error": 0.03, "cells": 4}, "mean_coordination": {"mean": 5.825, "standard_error": 0.055, "cells": 6}, "mean_bond_length_angstrom": {"mean": 2.02, "standard_error": 0.003, "cells": 6}, "formation_energy_ev_per_atom": {"mean": -3.538, "standard_error": 0.004, "cells": 6}, "reuss_lower_bound_on_youngs_modulus_gpa": 142.585, "neighbours": {"Al": {"O": {"number": 4.81, "median_distance_angstrom": 1.831}}, "Hf": {"O": {"number": 6.451, "median_distance_angstrom": 2.103}}, "O": {"Al": {"number": 1.063, "median_distance_angstrom": 1.831}, "Hf": {"number": 1.732, "median_distance_angstrom": 2.103}, "Zr": {"number": 0.439, "median_distance_angstrom": 2.152}}, "Zr": {"O": {"number": 6.68, "median_distance_angstrom": 2.152}}}, "spectrum": {"note": "Near and below the gap it includes the defect states that so fast a quench leaves.", "photon_energy_ev": [4.6, 5.1, 5.6, 6.1, 6.6, 7.1, 7.6, 8.1, 8.6], "epsilon_2": [0.0, 0.0, 0.028, 0.294, 1.088, 2.212, 3.309, 4.035, 4.388]}, "notes_on_the_results": {"remarks": ["HSE06's highest filled and lowest empty levels at Γ, which may be a defect's, lie 5.29, 5.46, 5.47, 5.61 eV apart in the cells. It puts the six levels on each side of the gap 1.15 eV further apart, on average, than r²SCAN does.", "Tauc's line is fitted to the cells' mean r²SCAN spectrum of independent electrons, raised by that much, where α is 30,000 to 200,000 cm⁻¹. α first reaches 10,000 cm⁻¹ at 5.80 eV and 100,000 cm⁻¹ at 6.45 eV.", "The cells' own indices are 1.987, 1.933, 2.014, 1.970, and those cells' mean density is 7.002 g/cm³."]}, "run_times": ["melt and quench on the learned potential PET-MAD-S 1.6 (with VASP's single points, to correct its pressure), 6 runs (98 to 101 atoms): 3,508 to 4,659 s each on 4 vCPUs (Intel Xeon).", "r²SCAN+rVV10 relaxation in VASP, 6 runs (98 to 101 atoms): 358 to 732 s each on 16 vCPUs (AMD EPYC).", "r²SCAN response to a field in VASP, 4 runs (98 to 101 atoms): 761 to 1,498 s each on 16 vCPUs (AMD EPYC, Intel Xeon).", "r²SCAN+rVV10 force constants in VASP, 4 runs (98 to 101 atoms): 578 to 878 s each on 16 vCPUs (AMD EPYC, Intel Xeon).", "r²SCAN+rVV10 elastic constants in VASP, 6 runs (98 to 101 atoms): 731 to 1,139 s each on 16 vCPUs (AMD EPYC, Intel Xeon).", "HSE06 levels in VASP, 4 runs (98 to 101 atoms): 125 to 200 s each on 16 vCPUs (AMD EPYC, Intel Xeon).", "r²SCAN optical spectrum in VASP, 4 runs (98 to 101 atoms): 438 to 824 s each on 16 vCPUs (AMD EPYC, Intel Xeon)."]}